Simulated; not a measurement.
{"formula": "Sr3Au3Ga", "space_group": "C2/m", "property": "orbital make-up of the electronic states", "method": {"name": "r²SCAN, with Löwdin's projections of the states", "program": "our DFT code", "known_error": "In our tests on 61 crystals, our DFT code and VASP agreed within 0.05 eV on a centre and 1 point on a share nine times in ten, but another choice of orbitals often changes a share by 10 to 60% of itself, and typically moves a centre by 0.1 eV, or by 0.3 for an early metal's d and 0.7 for a metal's p."}, "notes": ["Our DFT code projects the states on free atoms' orbitals, made orthogonal by Löwdin's method, and our own script averages over energy, so counts and shares are approximate.", "A shell's centre is the mean energy of the middle 80% of its filled states, over all its element's atoms, and its marks are the means around their 10% and 90% points. Its count includes its share of the bonds, so a formally empty shell has one too.", "Energies are from the Fermi level, and states are counted down to −12 eV, or −17 for Ga 4s and Ga 4p. A shell may have gaps between its marks, so its centre is a mean and needn't be a level. Weight in a distant band can pull a mark far out, and the centre too.", "Densities of states are of both spins, and are converged to about 5%, except beside narrow peaks and in dips. Those at the Fermi level are averaged over about 0.1 eV, so beside a steep edge they take in its tail.", "The rest of the states lies in shells that aren't named, such as most elements' outer s, or in no orbital, as between the atoms. Most metals' empty p shells aren't projected on, so their neighbours' counts and shares take in part of that weight.", "The empty d shell of Sr is projected on for the shares, and not for the counts.", "The d shell of Sr is wide enough to take in part of the neighbours' states, so its weight at the Fermi level can be too high.", "These states are calculated without spin–orbit coupling, which would split Au 5d."], "structure": {"cell": {"a": 11.622, "b": 4.458, "c": 15.711, "beta": 109.99}, "sites": [["Sr", "4i", 0.0285, 0, 0.3881], ["Sr", "4i", 0.103, 0, 0.9215], ["Sr", "4i", 0.2451, 0, 0.2336], ["Au", "4i", 0.3569, 0, 0.4544], ["Au", "4i", 0.388, 0, 0.9214], ["Au", "4i", 0.4608, 0, 0.7602], ["Ga", "4i", 0.2583, 0, 0.5968]], "relaxed_in": "r²SCAN", "starting_structure": "a calculated one from the Alexandria database"}, "values": {"filled_shells": {"Au 5d": {"electrons_per_atom": 9.8, "centre_eV": -4.75, "lower_mark_eV": -5.4, "upper_mark_eV": -3.9}, "Ga 4s": {"electrons_per_atom": 1.6, "centre_eV": -6.03, "lower_mark_eV": -8.3, "upper_mark_eV": -1.7}, "Ga 4p": {"electrons_per_atom": 2.7, "centre_eV": -2.47, "lower_mark_eV": -5.5, "upper_mark_eV": -0.2}}, "states_at_the_fermi_level_per_eV_per_atom": 0.6, "mean_states_per_eV_per_atom_in_ranges_from_the_fermi_level": {"−1.5 to 0 eV": 0.38, "−0.3 to 0 eV": 0.58, "0 to 0.3 eV": 0.61, "0 to 1.5 eV": 0.62}, "shares_at_the_fermi_level_percent": {"Sr 4d": 44, "Ga 4p": 25, "Au 5d": 5, "Ga 4s": 1, "the rest": 25}, "states_at_the_fermi_level_per_eV_per_atom_of_its_element": {"Sr 4d": 0.62, "Au 5d": 0.067, "Ga 4s": 0.058, "Ga 4p": 1.04}}, "ground_state": {"method": "r²SCAN", "program": "our DFT code", "energy_above_hull_meV_per_atom": 33, "magnetic_order": "none"}, "notes_on_the_results": {"notes": ["Within 1.5 eV of the Fermi level the density of states, per eV and atom and averaged over about 0.1 eV, is highest (0.73) at +0.75 eV. Within 1.5 eV of the Fermi level it is lowest (0.27) at −1.20 eV."]}, "run_times": {"this_property": ["Our DFT code, r²SCAN single point with density of states, 2 runs (14 atoms, 9×9×9 k-mesh, 16×16×16 k-mesh for the density of states): 7.2 to 10 min each on 16 vCPUs (Intel Xeon).", "Of these, the runs added for the analysis of the shells (methods run: r²SCAN) used 1.9 vCPU-hours.", "Of these, the runs added for the analysis of the Fermi level (methods run: r²SCAN) used 2.7 vCPU-hours.", "A calculation may also rest on runs that weren't added for it."]}}